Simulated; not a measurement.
{"formula": "ScGeNbO6", "space_group": "P4_2nm", "property": "piezoelectric response", "method": {"name": "r²SCAN, from the Berry phases and stresses of strained cells, the Born charges and the vibrations at Γ, at 0 K", "program": "dft", "known_error": "In our tests of r²SCAN on three crystals like wurtzite, d₃₃ was 2 to 20% from the measured one, and a soft crystal's coefficients, or those whose electrons' and atoms' parts largely cancel, can be much further off."}, "notes": ["The coefficients are the independent ones of one domain, in Voigt's notation, with x along a and y in the plane of a and b. e is for a held strain, and d for a free crystal. Both change sign in the inverted crystal.", "The remaining notes are on the crystal's structure and ground state.", "The gap in r²SCAN is typically 20 to 30% too narrow, by our tests."], "caution": "Some of these results are doubtful; see the notes after them.", "structure": {"cell": {"a": 4.654, "c": 9.133}, "sites": [["Sc", "2a", 0, 0, 0], ["Ge", "2a", 0, 0, 0.3301], ["Nb", "2a", 0, 0, 0.6676], ["O", "4c", 0.1835, 0.1835, 0.4888], ["O", "4c", 0.1957, 0.1957, 0.1779], ["O", "4c", 0.2078, 0.2078, 0.8186]], "relaxed_in": "r²SCAN", "starting_structure": "a calculated one from the Alexandria database"}, "values": {"largest_longitudinal_e_C_per_m2": 1.19, "largest_longitudinal_d_pC_per_N": 4.7, "largest_shear_d_pC_per_N": 10.3, "size_of_hydrostatic_d_pC_per_N": 3.6, "largest_longitudinal_g_mV_m_per_N": 18.0, "largest_thickness_coupling_k2_percent": 1.6, "largest_shear_thickness_coupling_k2_percent": 3.7, "largest_clamped_film_e31f_C_per_m2": 1.17, "largest_harvesting_figure_GPa": 5.2, "e_C_per_m2": {"e15": 1.01, "e31": 0.86, "e33": 0.38}, "d_pC_per_N": {"d15": 10.3, "d31": 2.0, "d33": -0.4}, "elastic_constants_GPa": {"C11": 284, "C12": 179, "C13": 146, "C33": 481, "C44": 98.1, "C66": 213}}, "ground_state": {"method": "r²SCAN", "program": "dft", "energy_above_hull_meV_per_atom": 64, "magnetic_order": "none"}, "notes_on_the_results": {"notes": ["The longitudinal e is largest in size along any direction 52° from c, at +1.19 C/m². Of that, +0.01 comes from the electrons with the atoms held, and +1.18 from the atoms' shifts.", "A plate's most nearly longitudinal thickness vibration has a coupling k² of up to 1.6%, with the plate's normal along (x, y, z) = (0.84, 0.00, 0.55). Along it, the static permittivity with the cell held is 28.8, and the stiffness against stretching is 326 GPa. A shear thickness vibration's k² is up to 3.7%, with the normal along any direction normal to c. Its motion is along (x, y, z) = (0.00, 0.00, 1.00) if the normal lies along x, with an e of 1.01 C/m² in size and a stiffness at zero field of 98.1 GPa. The static permittivity along that normal is 31.1.", "In a film that its substrate holds in the plane, the transverse coefficient e₃₁,f, which is the charge on its faces for a stretch in the plane, is up to 1.17 C/m² in size, with the film's normal along (x, y, z) = (0.89, 0.00, 0.45). With that normal, e₃₁,f is −1.17 C/m² for a stretch along (x, y, z) = (−0.45, 0.00, 0.89), against −0.11 for one across that. Of the −1.17, +0.01 comes from the electrons with the atoms held, and −1.18 from the atoms' shifts, to which the vibration at 230 cm⁻¹ (47% O, 24% Sc and 21% Nb, by kinetic energy) gives −0.71. The harvesting figure e₃₁,f²/ε is up to 5.2 GPa, with the normal along (x, y, z) = (0.89, 0.00, 0.46), where the film's relative permittivity is 30.0.", "In size, the largest longitudinal d is 4.7 pC/N, along any direction 55° from c. The largest voltage coefficient g of a plate with electrodes on its faces, which is d over the free crystal's permittivity, both along its normal, is 18.0 mV m/N, along any direction 53° from c. The largest shear coefficient of any cut is 10.3 pC/N in size, with the field along any direction normal to c, and the shear in a plane that contains the field. The hydrostatic coefficient, which is the polarisation that an equal pressure on all sides gives, is 3.6 pC/N in size. For a field along the polar axis, in whichever sense gives the larger result, the least of the three principal strain coefficients is −0.4 pC/N. That is no further from zero than its error of 0.8 pC/N, so its sign isn't settled."]}, "run_times": {"this_property": ["r²SCAN DFPT Γ-point phonons, permittivity and Born charges with their ground state (18 atoms, 64 k-points, further k-points of its own for the field's response): 58 s on 16 vCPUs (Intel Xeon).", "r²SCAN single point with Berry-phase polarisation, 5 runs (18 atoms, 108 k-points): 23 to 34 s each on 4 vCPUs (Intel Xeon), summing to 2.5 min.", "Together these used 25 vCPU-minutes."]}}